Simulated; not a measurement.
{"formula": "TeCl", "space_group": "C2/m", "property": "relaxed structure and formation energy", "method": {"name": "r²SCAN+rVV10", "program": "dft", "known_error": "On crystals of molecules or chains in our tests, it missed measured formation enthalpies by 0.07 eV per atom and volumes by 3% on average. Its competing phases and elements may have used any of our builds. Put on one zero, their energies agreed within 0.13 meV per atom in nine of ten, but about one magnetic run in fifty ended in another state."}, "notes": ["The values with spin–orbit coupling rest on a further run, with no atom moved. All the others leave it out.", "The hull is built from a list of measured and predicted phases of these elements, in the same method. Most of those were relaxed by a learned potential and then loosely by DFT, which in a few left the potential's cell as it was.", "A label such as Te1 counts that element's sites, in the structure's order.", "The formation energy is relative to trigonal Te and Cl₂ molecules."], "caution": "Some of these results are doubtful; see the notes after them.", "values": {"formation_energy_eV_per_atom": -0.488, "energy_above_hull_meV_per_atom": 29, "cohesive_energy_eV_per_atom": 2.4, "band_gap_eV": 1.01, "gap_is_direct": false, "least_direct_gap_eV": 1.11, "density_g_per_cm3": 4.61, "volume_Å3_per_atom": 29.35, "magnetic_order": "none", "formation_energy_with_spin_orbit_eV_per_atom": -0.484, "band_gap_with_spin_orbit_eV": 0.99, "least_direct_gap_with_spin_orbit_eV": 1.08, "dimensions_of_bonding": 1, "is_polar": false, "nearest_neighbours_Å": {"Te–Cl": 2.42}, "neighbours": {"Te1": "2 Cl at 2.83 Å and 3 Te (2 at 2.88 and 1 at 3.17 Å)", "Te2": "1 Cl at 2.42 Å and 3 Te (2 at 2.88 and 1 at 3.17 Å)", "Cl1": "1 Te at 2.42 Å", "Cl2": "2 Te at 2.83 Å (91° apart)"}, "lowest_mixture_of_other_formulas": [{"formula": "Te3Cl2", "space_group": "P2_1/c", "share_of_atoms": 0.75, "formation_energy_eV_per_atom": -0.421, "structure_is_from": "the Materials Project"}, {"formula": "TeCl4", "space_group": "C2/c", "share_of_atoms": 0.25, "formation_energy_eV_per_atom": -0.803, "structure_is_from": "the Materials Project"}], "energy_above_that_mixture_meV_per_atom": 29}, "structure": {"cell": {"a": 13.636, "b": 4.059, "c": 11.194, "beta": 130.7}, "sites": [["Te", "4i", 0.1038, 0, 0.301], ["Te", "4i", 0.2261, 0, 0.658], ["Cl", "4i", 0.3298, 0, 0.9339], ["Cl", "4i", 0.4677, 0, 0.3171]], "relaxed_in": "r²SCAN+rVV10", "before_relaxation": {"source": "a calculated one, made by putting other elements into a structure from the Materials Project or the Crystallography Open Database and relaxing it with the learned potential PET-OMat", "space_group": "C2/m", "cell": {"a": 15.113, "b": 4.087, "c": 12.134, "beta": 127.52}, "sites": [["Te", "4i", 0.1195, 0, 0.3269], ["Te", "4i", 0.2341, 0, 0.6547], ["Cl", "4i", 0.3282, 0, 0.9032], ["Cl", "4i", 0.4959, 0, 0.3319]]}}, "notes_on_the_results": {"notes": ["DFT reaches this structure both by itself and after a learned potential has taken the relaxation's first steps. No distortion of lower symmetry was looked for, except any that an order of spins or orbitals brings, so the crystal may be unstable against one.", "The strongest bonds, judged by their lengths, form chains, and the shortest contact between those is Cl–Cl at 3.38 Å.", "Learned potentials relaxed some other structures of this formula and put them higher, and DFT didn't calculate them, so one may still be lower.", "No moments survive from a start with parallel spins.", "The band gap is indirect, from the zone-boundary point k = (0, 0, 0.5) to the zone-boundary point k = (1, 0, −1). The least direct gap lies at the zone-boundary point k = (1, 0, −1). Here k is in the reciprocal axes of the conventional cell.", "At its size, the gap in r²SCAN+rVV10 is typically 20 to 40% too narrow, by our tests, and can be under half the real one."]}, "run_times": {"relaxation_and_ground_state": ["r²SCAN+rVV10 single point, 3 runs (8 atoms): from 3 s (30 k-points) to 9 s (40 k-points, spin-polarised) on 4 vCPUs, summing to 20 s.", "r²SCAN+rVV10 relaxation, 4 runs (8 atoms): from 9 s (30 k-points, 6 steps) to 32 s (180 k-points, 7 steps) on 4 vCPUs, summing to 84 s.", "r²SCAN+rVV10 single point with band energies, 3 runs (8 atoms, 48 k-points): from 5 s (bands at 11 k-points) to 22 s (bands at 90 k-points) on 4 vCPUs, summing to 34 s.", "r²SCAN+rVV10+SOC single point with band energies (8 atoms, 30 k-points, bands at 10 k-points): 14 s on 4 vCPUs (Intel Xeon 6975P-C).", "Together these used 10 vCPU-minutes."]}}